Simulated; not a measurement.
{"property": "how strain changes a hop's barrier", "host": "zinc-blende ZnTe", "formula": "ZnTe", "defect": "an interstitial Ge", "symbol": "Ge_i", "method": "Plane-wave PAW DFT, in a supercell of 256 sites with one k-point away from Γ, Gaussian smearing of 0.01 eV and no symmetry, at 0 K and without vibrations, dispersion or spin–orbit coupling. The starts are the lowest form and the highest saddle of the lowest path for long-range travel that a search with elastic bands had found in r²SCAN, without strain and with an older build. r²SCAN relaxed the atoms to 0.005 eV/Å without strain, and to 0.01 at each strain of the series. The saddle, to twice those forces, came from a minimum-mode search that tested its curvature and order once but not its ends, and was mostly followed by relaxations across that mode and our own Newton steps along it. HSE06 and PBEsol each moved the atoms again, without strain. Each method has its own lattice and elastic constants, and its cutoff's middle is 450 eV in r²SCAN, 390 eV in HSE06 and 390 eV in PBEsol. Each relaxed cell was searched for lower electronic states. A strained one starts from the unstrained structure and magnetic order, so another form may come lower under strain. Dipoles come from the stress less the perfect supercell's, averaged over the defect's own symmetry. Charged formation energies have Kumagai and Oba's correction, with r²SCAN's static permittivity and its slope in the strain. Their dipoles take the band edge's own slope, in place of the program's estimated offset. A barrier is a plain difference of energies.", "known_error": "This kind missed its check against measurements. The main methods missed five measured migration volumes, all small, by 93% of their mean size on average. Only one was in a host with a gap, germanium, where r²SCAN has the right sign but over twice the size. No saddle's anisotropy was checked. A migration volume can depend on the supercell's size, mostly in oxides and Ge. In r²SCAN a larger supercell changed 13 of 77 migration volumes by over 10% and 0.5 Å³, with a median of 19% among those. Ten of them were among the 32 in oxides, and two among the five in Ge.", "definitions": "Strain and stress are positive in tension. The conventional cell's a lies along x and its b in the plane of x and y, and tensors are listed as xx, yy, zz, yz, xz and xy. The elastic dipole is minus the formation energy's slope in the strain, with the atoms' chemical potentials fixed. The relaxation volume is that energy's slope in the pressure, where 1 Å³ is 6.24 meV/GPa. It's the crystal's change of volume at a fixed number of sites. An atom's listed neighbours are only its nearest, and may leave out bonds that are over about a tenth longer. A charged defect's values depend on where its electrons go, and have the Fermi level tied to the valence band's top unless they name the conduction band. Where a strain splits either edge, dipoles and slopes take its mean. The barrier is the saddle's energy over the lowest form's, which needn't lie beside it, and leaves out the defect's formation. The migration dipole is the saddle's less the mean over the lowest form's orientations, and a positive migration volume means that pressure raises the barrier. Under biaxial strain the crystal is a film on the named plane with a free face, and under uniaxial stress a bar along the named direction with free sides, both by linear elasticity. Slopes are for the printed orientation under each equivalent plane or direction. The series takes at each sign the one that lowers the energy most, as if the defect could turn, and does so for the form and the saddle separately, so it gives the easiest copy of this hop, which needn't be enough for long-range travel. The barrier's slopes hold only while a strain splits the lowest form's orientations by less than kT.", "notes": ["This charge needn't be the stable one at a given Fermi level."], "host_crystal": {"space_group": "F-43m", "a_b_c_Å": {"r²SCAN": [6.114, 6.114, 6.114], "HSE06": [6.146, 6.146, 6.146], "PBEsol": [6.066, 6.066, 6.066]}, "volume_per_atom_Å3": {"r²SCAN": 28.57, "HSE06": 29.02, "PBEsol": 27.9}, "bulk_modulus_GPa": {"r²SCAN": 50, "HSE06": 48, "PBEsol": 50}, "elastic_constants_in_r²SCAN_GPa": {"C11": 72, "C12": 39, "C44": 34}, "band_gap_eV": {"r²SCAN": 1.8, "HSE06": 2.16, "PBEsol": 1.24}, "gap_under_pressure_meV_per_GPa": {"r²SCAN": 101.0, "HSE06": 109.3, "PBEsol": 94.1}}, "lowest_form": {"charge": 2, "net_spin_μB": 0, "structure_in_r²SCAN": {"point_group_within_0.04_Å": "-43m", "in_words": "One Ge lies between the sites, with 4 Zn at 2.84 to 2.85 Å and 6 Te at 3.08 Å.", "nearest_atoms_Å": ["Ge 0.00 0.00 0.00", "Zn 1.64 -1.64 1.64", "Zn -1.64 1.64 1.64", "Zn -1.64 -1.64 -1.64", "Zn 1.64 1.64 -1.64", "Te -3.08 0.00 0.00", "Te 0.00 -3.08 0.00", "Te 3.08 0.00 0.00", "Te 0.00 3.08 0.00", "Te 0.00 0.00 3.08", "Te 0.00 0.00 -3.08"]}, "Bader_charges_and_volumes_in_r²SCAN": "Ge +0.42 e and 18.9 Å³; the perfect host's Te -0.61 e and 40.1 Å³; the perfect host's Zn +0.61 e and 17.0 Å³", "elastic_dipole_eV": {"r²SCAN": [8.5, 8.5, 8.5, 0.0, 0.0, 0.0], "HSE06": [8.0, 8.0, 8.0, 0.0, 0.0, 0.0], "PBEsol": [8.3, 8.3, 8.3, 0.0, 0.0, 0.0]}, "relaxation_volume_Å3": {"r²SCAN": 27.3, "HSE06": 27.0, "PBEsol": 26.3}, "relaxation_volume_with_the_Fermi_level_at_the_conduction_band_Å3": {"r²SCAN": 59.6, "HSE06": 62.0, "PBEsol": 56.5}}, "saddle": {"charge": 2, "net_spin_μB": 0, "structure_in_r²SCAN": {"point_group_within_0.04_Å": "3m", "in_words": "One Ge lies between the sites, with 3 Te at 2.76 Å and 3 Zn at 2.82 Å. The host's other largest moves are Zn by 0.33 Å, Zn by 0.33 Å and Zn by 0.33 Å.", "nearest_atoms_Å": ["Ge 0.00 0.00 0.00", "Te 0.99 -0.99 -2.38", "Te -2.38 -0.99 0.99", "Te 0.99 2.38 0.99", "Zn -0.71 -2.63 -0.71", "Zn 2.63 0.71 -0.71", "Zn -0.71 0.71 2.63", "Zn 2.60 3.90 2.60", "Zn -3.90 -2.60 2.60", "Zn 2.60 -2.60 -3.90"]}, "Bader_charges_and_volumes_in_r²SCAN": "Ge +0.40 e and 21.0 Å³", "elastic_dipole_eV": {"r²SCAN": [11.5, 11.5, 11.5, 2.3, -2.3, 2.3], "HSE06": [11.3, 11.3, 11.3, 2.3, -2.3, 2.3], "PBEsol": [10.8, 10.8, 10.8, 2.4, -2.4, 2.4]}, "relaxation_volume_Å3": {"r²SCAN": 37.1, "HSE06": 38.2, "PBEsol": 34.4}, "relaxation_volume_with_the_Fermi_level_at_the_conduction_band_Å3": {"r²SCAN": 69.4, "HSE06": 73.2, "PBEsol": 64.5}}, "hop": {"largest_moves_between_its_ends": "Ge by (1.5, -1.5, 1.5) Å", "barrier_eV": {"r²SCAN": 1.28, "HSE06": 1.34, "PBEsol": 1.33}, "migration_dipole_eV": {"r²SCAN": [3.0, 3.0, 3.0, 2.3, -2.3, 2.3], "HSE06": [3.3, 3.3, 3.3, 2.3, -2.3, 2.3], "PBEsol": [2.5, 2.5, 2.5, 2.4, -2.4, 2.4]}, "migration_volume_Å3": {"r²SCAN": 9.8, "HSE06": 11.2, "PBEsol": 8.1}, "slopes_of_the_barrier": {"meV_per_%_of_biaxial_strain": {"(0 0 1), (0 1 0), (1 0 0)": {"r²SCAN": -28, "HSE06": -31, "PBEsol": -22}}, "meV_per_%_of_strain_under_uniaxial_stress": {"[1 1 0], [1 0 -1], [0 1 1]": {"r²SCAN": -37, "HSE06": -38, "PBEsol": -35}, "[1 -1 0], [0 1 -1], [1 0 1]": {"r²SCAN": 10, "HSE06": 8, "PBEsol": 13}}}, "classical_rates_with_an_assumed_prefactor_of_1e13_per_s": {"at_400_°C": {"log10_of_hops_per_s": {"r²SCAN": 3.4, "HSE06": 3.0, "PBEsol": 3.0}, "factor_at_1_GPa_of_pressure": {"r²SCAN": 0.35, "HSE06": 0.3, "PBEsol": 0.42}, "range_of_the_methods_in_decades": 0.4}}}, "agreement_of_the_methods": "Each of the defect's volumes and slopes has 3 methods. Of the 8 that aren't close to zero, they agree on every sign, and their range is a median 11% of the largest size.", "series_in_r²SCAN": {"hydrostatic_pressure": {"volume_change_%": [-1.5, 0.0, 1.5], "pressure_GPa": [0.77, 0.0, -0.72], "lowest_form": {"mean_distance_from_Ge_to_its_4_nearest_Zn_Å": [2.831, 2.844, 2.857]}, "saddle": {"mean_distance_from_Ge_to_its_3_nearest_Te_Å": [2.754, 2.759, 2.764]}, "barrier_eV": [1.327, 1.283, 1.236]}, "biaxial_strain_on_(0 0 1)_unless_another_is_named": {"strain_%": [-2.0, -1.0, 0.0, 1.0, 2.0], "stress_GPa": [-1.47, -0.71, 0.0, 0.66, 1.27], "volume_change_per_unit_strain": 0.91, "lowest_form": {"mean_distance_from_Ge_to_its_4_nearest_Zn_Å": [2.827, 2.836, 2.844, 2.852, 2.859]}, "saddle": {"mean_distance_from_Ge_to_its_3_nearest_Te_Å": [2.756, 2.757, 2.759, 2.761, 2.764]}, "barrier_eV": [1.317, 1.305, 1.283, 1.25, 1.207]}, "uniaxial_stress_along_[1 1 0]_unless_another_is_named": {"strain_%": [-1.0, 0.0, 1.0], "stress_GPa": [-0.69, 0.0, 0.66], "volume_change_per_unit_strain": 0.45, "lowest_form": {"mean_distance_from_Ge_to_its_4_nearest_Zn_Å": [2.84, 2.844, 2.848]}, "saddle": {"direction": ["[1 -1 0]", null, "[1 1 0]"], "mean_distance_from_Ge_to_its_3_nearest_Te_Å": [2.761, 2.759, 2.763]}, "barrier_eV": [1.271, 1.283, 1.244]}}, "run_times": ["r²SCAN relaxation and search for lower states of the perfect supercell, in the DFT code (256 atoms): 494 s on 32 vCPUs (AMD EPYC).", "r²SCAN relaxation and search for lower states, in the DFT code (257 atoms): 837 s on 32 vCPUs (AMD EPYC 9755).", "r²SCAN relaxations and searches for lower states under strain of the perfect supercell, in the DFT code, 4 runs (256 atoms): 1,006 to 2,135 s each on 32 vCPUs (AMD EPYC 9755).", "r²SCAN relaxations and searches for lower states under strain, in the DFT code (257 atoms): 3,860 s on 32 vCPUs (Intel Xeon 6975P-C).", "r²SCAN saddle search and search for lower states, in the DFT code (257 atoms): 3,457 s on 32 vCPUs (Intel Xeon Platinum 8488C).", "r²SCAN saddle searches and searches for lower states under strain, in the DFT code (257 atoms): 9,400 s on 32 vCPUs (AMD EPYC 9755).", "HSE06 relaxation and search for lower states of the perfect supercell, in the DFT code (256 atoms): 110 s on one H100.", "HSE06 relaxation and search for lower states, in the DFT code (257 atoms): 118 s on one H100.", "HSE06 saddle search and search for lower states, in the DFT code (257 atoms): 153 s on one H100.", "PBEsol relaxation and search for lower states of the perfect supercell, in the DFT code (256 atoms): 418 s on 32 vCPUs (AMD EPYC 9755).", "PBEsol relaxation and search for lower states, in the DFT code (257 atoms): 460 s on 32 vCPUs (AMD EPYC 9755).", "PBEsol saddle search and search for lower states, in the DFT code (257 atoms): 641 s on 32 vCPUs (AMD EPYC 9755)."]}